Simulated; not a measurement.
{"formula": "CuCl", "space_group": "Pa-3", "property": "Bader charges", "method": {"name": "r²SCAN, with Bader's analysis of the density", "program": "our DFT code", "known_error": "In our tests on over 100 crystals, our DFT code's and VASP's mean charges of an element differed by 0.01 e in the median, and by about 0.3 e at most, in perchlorates, where our DFT code's match a calculation with all the electrons."}, "notes": ["A Bader charge is not an oxidation state: in a salt it's usually smaller, and in an alloy it also counts how the atoms share the space.", "Our own script averages the atoms' charges, and gives any maximum of the density on a bond between two like atoms of a non-metal or metalloid to those atoms.", "The remaining notes are on the crystal's structure and ground state.", "Another structure of this formula, one from Alexandria in space group I4/m, lies 49 meV per atom below the crystal.", "A real form can lie above another if it is made at high pressure or temperature. DFT can also misrank two forms, as r²SCAN puts rutile above anatase, and hcp Co above bcc.", "r²SCAN binds monovalent Cu in halides too weakly against divalent Cu and the metal, by 0.3 to 0.5 eV for each Cu atom in our tests against measurement. So it makes the real CuCl, CuBr and CuI unstable, and halides with less Cu too stable.", "r²SCAN puts Cu's and Ag's filled d levels too high, so such a compound's gap is typically 1 to 2 eV too narrow, and can close."], "values": {"mean_charges_e": {"Cu": 0.63, "Cl": -0.63}, "mean_basin_volumes_Å3": {"Cu": 13.1, "Cl": 21.5}}, "structure": {"cell": {"a": 6.513}, "sites": [["Cu", "8c", 0.1188, 0.1188, 0.1188], ["Cl", "8c", 0.3432, 0.3432, 0.3432]], "relaxed_in": "r²SCAN", "starting_structure": "a calculated one from the Materials Project"}, "ground_state": {"method": "r²SCAN", "program": "our DFT code", "energy_above_hull_meV_per_atom": 77, "magnetic_order": "none"}, "run_times": {"this_property": ["Our DFT code, r²SCAN single point with Bader charges (16 atoms, 128 k-points): 18 s on 4 vCPUs (AMD EPYC)."]}}